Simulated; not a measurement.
{"formula": "LaNbGe", "space_group": "I4/mmm", "property": "relaxed structure and formation energy", "method": {"name": "r²SCAN", "program": "dft", "known_error": "On alloys and other crystals with few anions or none in our tests, it missed measured formation enthalpies by 0.05 eV per atom and volumes by 1.5% on average. Its competing phases and elements may have used any of our builds. Put on one zero, their energies agreed within 0.13 meV per atom in nine of ten, but about one magnetic run in fifty ended in another state."}, "notes": ["A learned potential took the relaxation's first steps, and DFT finished it. No distortion of lower symmetry was looked for, except any that an order of spins or orbitals brings, so the crystal may be unstable against one.", "The hull is built from a list of measured and predicted phases of these elements, in the same method. Most of those were relaxed by a learned potential and then loosely by DFT, which in a few left the potential's cell as it was.", "In our tests the cohesive energies of 22 transition metals missed by 0.4 eV per atom on average, and a compound carries its elements' errors in proportion.", "The states at the Fermi level are averaged over about 0.1 eV.", "The formation energy is relative to double hcp La, bcc Nb and diamond Ge.", "Our list of phases has no other structure of this formula, so none was compared.", "r²SCAN can give a metal moments that are too large, or that the real one lacks, and can choose the wrong order."], "caution": "Some of these results are doubtful; see the notes after them.", "values": {"formation_energy_eV_per_atom": -0.622, "energy_above_hull_meV_per_atom": 74, "cohesive_energy_eV_per_atom": 5.37, "band_gap_eV": 0.0, "states_at_fermi_level_per_eV_per_atom": 0.58, "unenhanced_sommerfeld_coefficient_mJ_per_K2_per_mol_of_atoms": 1.36, "density_g_per_cm3": 7.11, "volume_Å3_per_atom": 23.71, "magnetic_order": "antiferromagnetic", "kind_of_order_is_decided_in_this_method": true, "net_moment_μB_per_formula_unit": 0.0, "dimensions_of_bonding": 3, "is_polar": false, "nearest_neighbours_Å": {"Nb–Ge": 2.79, "La–Ge": 3.08}, "neighbours": {"La": "5 Ge (4 at 3.08 and 1 at 3.65 Å), 4 Nb at 3.62 Å and 4 La at 3.86 Å", "Nb": "4 Ge at 2.79 Å, 4 Nb at 2.88 Å and 4 La at 3.62 Å", "Ge": "4 Nb at 2.79 Å and 5 La (4 at 3.08 and 1 at 3.65 Å)"}, "shortest_distances_of_other_pairs_Å": {"Ge–Ge": 3.8}, "lowest_mixture_of_other_formulas": [{"formula": "La4Ge3", "space_group": "I-43d", "share_of_atoms": 0.583, "formation_energy_eV_per_atom": -0.974, "structure_is_by_analogy": true}, {"formula": "Nb2Ge", "space_group": "Pnma", "share_of_atoms": 0.25, "formation_energy_eV_per_atom": -0.511, "structure_is_from": "Alexandria"}, {"formula": "Nb", "share_of_atoms": 0.167}], "energy_above_that_mixture_meV_per_atom": 74}, "structure": {"cell": {"a": 4.08, "c": 17.092}, "sites": [["La", "4e", 0, 0, 0.1751], ["Nb", "4c", 0, 0.5, 0], ["Ge", "4e", 0, 0, 0.3888]], "relaxed_in": "r²SCAN", "before_relaxation": {"source": "a calculated one from the Alexandria database", "space_group": "I4/mmm", "cell": {"a": 4.092, "c": 16.972}, "sites": [["La", "4e", 0, 0, 0.1746], ["Nb", "4c", 0, 0.5, 0], ["Ge", "4e", 0, 0, 0.3866]]}}, "notes_on_the_results": {"notes": ["In its magnetic order, a distortion strains the crystal by up to 0.5%, which is averaged out in the structure that is given."]}, "run_times": {"relaxation_and_ground_state": ["The learned potential PET-MAD, first guess at the structure, which DFT may not use (6 atoms): 11 s on 4 vCPUs (Intel Xeon).", "r²SCAN single point, 11 runs: from 5 s (6 atoms, 243 k-points, light settings) to 2.2 min (12 atoms, 128 k-points, spin-polarised, light settings) on 4 vCPUs, summing to 6.8 min.", "r²SCAN single point, 4 runs (12 atoms, spin-polarised): from 8 s (144 k-points, light settings) to 43 s (288 k-points) on 16 vCPUs (AMD EPYC), summing to 75 s.", "r²SCAN relaxation, 2 runs (spin-polarised): 12 s (6 atoms, 243 k-points, 7 steps) and 57 s (12 atoms, 288 k-points, 4 steps) on 16 vCPUs.", "r²SCAN single point with band energies (12 atoms, 288 k-points, bands at 225 k-points, spin-polarised): 42 s on 16 vCPUs (AMD EPYC).", "Together these used 78 vCPU-minutes."]}}